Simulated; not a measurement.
{"formula": "Cs2MgNiBr6", "space_group": "R-3m", "property": "magnetic ground state among collinear orders", "method": {"name": "r²SCAN+U+rVV10 (U = 2.4 eV on Ni)", "program": "dft", "known_error": "On oxides and halides with a U in our tests, it told rightly whether a magnet has a net moment or is an antiferromagnet in 158 of 184, missed measured ordered moments by 0.3 μB on average, and gave an order to 10 of 11 that really have none. Its competing phases and elements may have used any of our builds. Put on one zero, their energies agreed within 0.13 meV per atom in nine of ten, but about one magnetic run in fifty ended in another state."}, "notes": ["The moments are spins alone, and a site's is that within a sphere whose radius is about 0.4 of its atom's shortest bond.", "A label such as Ni1 counts that element's sites, in the structure's order.", "In our tests on five chlorides and bromides, the gap in r²SCAN with a U was up to 1.5 eV too narrow."], "caution": "Some of these results are doubtful; see the notes after them.", "values": {"magnetic_order": "antiferromagnetic", "kind_of_order_is_decided_in_this_method": true, "net_moment_μB_per_formula_unit": 0.0, "site_moments_μB": {"Ni1": [1.67, -1.67], "Ni2": [1.64, -1.64], "Br1": [0.04, -0.04], "Br2": [0.03, -0.03]}, "list_of_orders": [{"order": "the ground state's order (spins opposed in 2/3 of the Ni1–Ni1 pairs at 7.50 Å, 2/3 of the Ni2–Ni2 pairs at 7.50 Å and 1/3 of the Ni1–Ni2 pairs at 7.55 Å)", "energy_meV_per_magnetic_atom": -2.8}, {"order": "spins opposed in 2/3 of the Ni1–Ni1 pairs at 7.50 Å, 2/3 of the Ni2–Ni2 pairs at 7.50 Å and half of the Ni1–Ni2 pairs at 7.55 Å", "energy_meV_per_magnetic_atom": -2.6}, {"order": "spins opposed in 2/3 of the Ni1–Ni1 pairs at 7.50 Å, 2/3 of the Ni2–Ni2 pairs at 7.50 Å and 2/3 of the Ni1–Ni2 pairs at 7.55 Å", "energy_meV_per_magnetic_atom": -2.5}, {"order": "parallel spins", "energy_meV_per_magnetic_atom": 0}]}, "structure": {"cell": {"a": 7.497, "c": 37.094}, "sites": [["Cs", "6c", 0, 0, 0.1254], ["Cs", "6c", 0, 0, 0.291], ["Mg", "6c", 0, 0, 0.4139], ["Ni", "3a", 0, 0, 0], ["Ni", "3b", 0, 0, 0.5], ["Br", "18h", 0.1593, 0.8407, 0.4586], ["Br", "18h", 0.1626, 0.8374, 0.0402]], "relaxed_in": "r²SCAN+U+rVV10 (U = 2.4 eV on Ni)", "starting_structure": "a calculated one from the Alexandria database"}, "ground_state": {"method": "r²SCAN+U+rVV10", "program": "dft", "energy_above_hull_meV_per_atom": 27}, "notes_on_the_results": {"notes": ["By their coarse meshes of k-points, the list's energies can be several meV off.", "Spins are opposed in 2/3 of the Ni1–Ni1 pairs at 7.50 Å and in 2/3 of the Ni2–Ni2 pairs at 7.50 Å. The spins form alternating (012) layers, 6.1 Å apart. With its spins parallel, the net moment is 2.00 μB per formula unit, which counts the spin outside the spheres too.", "This is the lowest state found from eight collinear starts. The list's distances and energies, per Ni, are from rougher runs with fewer k-points, on the structure relaxed from parallel spins. With the full k-points, and relaxed only where that promised a gain, this state lies 2.7 meV per Ni below parallel spins. Relaxing this order promised next to no gain, so its structure is the one to which the parallel start relaxed. The list leaves out further states, from −1.7 up."]}}